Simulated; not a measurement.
{"material": "PtGe₂ on GaSb(001)", "family": "semiconductors under one contact", "design": {"semiconductor": "GaSb", "face": "(001)", "contact": "PtGe2"}, "name": "PtGe₂ on GaSb(001)", "semiconductor": "GaSb", "semiconductor_face": "(001)", "contact": "PtGe2", "contact_structure": "CaCl₂ type", "contact_space_group": "Pnnm", "spin": "none, so any magnetic order is left out", "terminating_element": null, "segregated_element": null, "method": "Periodic cells of alternating semiconductor and contact, each with two interfaces and its own orientation of the contact, which takes the strain. The learned potential PET-MAD chose each cell's endings and arrangement. Our DFT code then relaxed all but the semiconductor's middle in r²SCAN (PAW, 480 eV). A barrier joins r²SCAN's Fermi level to the bulk's HSE06 band edges through the electrostatic potential in that middle, with spin–orbit coupling in the valence edge. It and the interface energy are means of the cell's two interfaces. The interface energy is against the bulk semiconductor and the strained contact, whose strain energy is the learned potential's, at the chemical potentials given, which are in the middle of any range that is left free, and against the pure element for any added atoms. That with no reservoir has each cell at the potentials that favour it least, of those that the two crystals allow. A relaxation has settled once its forces are under 0.12 eV/Å and the next step promises under 0.03 eV, or once they are under 0.35 eV/Å and two steps have gained under 0.03 eV.", "check_against_measurements": {"summary": "The calculated electron barriers were compared with 84 published values, for cleanly laid metals and a few silicides on 16 semiconductors, and their difference between two semiconductors under one contact was 0.42 eV off (root mean square), or 0.38 eV without two partly finished cases. Diamond, SiC, GaN and ZnO were then set aside, as their barriers had been 0.6 to 1.2 eV off in separate checks of changing the contact, and on the other eleven it was 0.30 eV off, against 0.58 eV for predicting none, with barriers that were 0.16 eV too low on average, and nearly 0.4 eV on ZnS, ZnTe and CdTe. The difference between two contacts on one III–V crystal was worse than predicting none, and so was that between two nitrides or other such compounds on Si or Ge. On Ge, counting a later comparison, six of the seven contacts that were calculated under 0.35 eV measure 0.49 to 0.60. The ordered alloys, InAs, GaSb, AlSb, AlP, BP, BAs, BeTe, CdSe, the polar faces of CdS, compound contacts on any of these but Si and Ge, hole barriers, interface energies and the effect of changing the face are unchecked.", "properties": {"electron barrier": {"bar": "missed, with an error in a change of 0.42 eV, against a bar of 0.40 and 1.50 for predicting no change, once two partly finished cases are counted", "least_change_taken_as_resolved": "0.45 eV"}}, "failed": {"a barrier's change between two contacts on one III–V crystal": "an error in a change of 0.22 eV, against a bar of 0.40 and 0.17 for predicting no change", "a barrier's change between two nitrides or other such compounds on Si or Ge": "an error in a change of 0.36 eV, against a bar of 0.40 and 0.26 for predicting no change"}}, "notes": ["every interface is clean and at 0 K; the search lets the outer 3 to 4 Å of each crystal mix, which for a reactive metal can take up most or all of the contact, as that may be only 11 Å thick", "the search is short and can miss the lowest arrangement, and the barriers have no image lowering or band bending", "the k-mesh is shifted to leave out the zone's centre, so states at a band's very edge aren't sampled; a negative barrier means that the Fermi level lies in the band, and its size is rough", "VASP supplied the band edges' small steps from the k-mesh to the true extrema, and the spin–orbit shift"], "caution": "Some of these results are doubtful; see the notes after them.", "electron_barrier_eV": 0.4, "hole_barrier_eV": 0.14, "hse06_band_gap_eV": 0.54, "interface_energy_J_per_m2": 0.37, "interface_energy_with_no_reservoir_J_per_m2": 0.82, "values_are": "means over the cells", "cells_without_a_result": 0, "barrier_standard_error_eV": 0.08, "barrier_standard_error_is": "from the 0.14 eV by which such a contact's cells usually scatter", "chemical_potentials_against_the_elements_eV": {"Ga": -0.23, "Sb": -0.23, "Pt": -0.49, "Ge": -0.24}, "cells": [{"contact_face": "(100)", "contact_strains_percent": [3.3, -1.4], "area_angstrom2": 37.6, "formula": "Ga17Ge15Pt13Sb16", "electron_barrier_eV": 0.4, "hole_barrier_eV": 0.14, "interface_energy_J_per_m2": 0.4, "rough_electron_barriers_at_the_semiconductors_upper_and_lower_faces_from_the_field_in_its_middle_eV": [0.55, 0.24], "k_mesh": [4, 4, 1], "largest_force_eV_per_angstrom": 0.082, "relaxation_settled": true, "thickest_mixed_layer_angstrom": 1.6, "contact_atoms": 28, "contact_atoms_over_3.6_angstrom_from_the_semiconductors": 13, "structure_from_the_learned_potential": {"lattice_angstrom": [[4.336, 4.336, 0.0], [-4.336, 4.336, 0.0], [-0.157, 2.674, 37.633]], "species": ["Pt", "Pt", "Ge", "Ge", "Ge", "Ge", "Pt", "Pt", "Pt", "Ga", "Pt", "Ga", "Sb", "Sb", "Ga", "Ga", "Sb", "Sb", "Ga", "Ga", "Sb", "Sb", "Ga", "Ga", "Sb", "Sb", "Ga", "Ga", "Sb", "Sb", "Ga", "Ga", "Sb", "Sb", "Ga", "Ga", "Sb", "Sb", "Ga", "Ga", "Sb", "Sb", "Pt", "Pt", "Pt", "Ga", "Ge", "Ge", "Ge", "Pt", "Pt", "Ge", "Ge", "Ge", "Ge", "Pt", "Pt", "Ge", "Ge", "Ge", "Ge"], "cartesian_positions_angstrom": [[-1.036, 4.173, -15.799], [1.123, 6.327, -15.782], [-0.488, 7.959, -14.916], [-2.618, 5.879, -14.754], [-1.6, 2.508, -13.924], [0.639, 4.661, -13.926], [0.018, 0.863, -13.138], [2.321, 3.185, -12.929], [-1.487, 4.789, -12.63], [0.177, 6.705, -12.033], [-1.785, 2.31, -11.407], [0.759, 2.198, -11.108], [2.196, 4.39, -10.153], [-2.151, 4.443, -9.933], [0.062, 4.378, -8.455], [4.291, 4.263, -8.451], [-0.006, 2.159, -6.945], [0.007, 6.49, -6.87], [-2.168, 2.168, -5.366], [2.168, 2.168, -5.366], [-2.168, 4.336, -3.833], [2.168, 4.336, -3.833], [0.0, 0.0, -2.3], [0.0, 4.336, -2.3], [0.0, 2.168, -0.766], [0.0, 6.504, -0.766], [-2.168, 2.168, 0.766], [2.168, 2.168, 0.766], [-2.168, 4.336, 2.3], [2.168, 4.336, 2.3], [0.0, 0.0, 3.833], [0.0, 4.336, 3.833], [0.0, 2.168, 5.366], [0.0, 6.504, 5.366], [-2.165, 2.135, 6.916], [2.164, 2.201, 6.904], [-2.158, 4.344, 8.385], [2.145, 4.325, 8.501], [0.059, 8.559, 9.954], [-0.085, 4.324, 10.032], [-0.031, 2.076, 11.498], [0.125, 6.476, 11.613], [2.215, 3.001, 12.686], [2.177, 5.854, 13.232], [-0.325, 3.858, 13.525], [-2.104, 5.488, 14.174], [3.558, 4.207, 14.37], [0.592, 5.333, 15.195], [-1.772, 2.951, 15.224], [-3.399, 4.617, 16.144], [-1.148, 6.859, 16.236], [-0.589, 1.958, 17.169], [1.538, 4.119, 17.151], [0.461, 7.376, 18.06], [-1.753, 5.191, 17.99], [2.072, 5.756, 19.003], [-0.106, 3.603, 19.006], [3.671, 4.143, 20.0], [1.501, 1.957, 19.984], [-1.758, 3.082, 20.826], [0.434, 5.238, 20.852]]}, "structure_relaxed_in_r2scan": {"lattice_angstrom": [[4.336, 4.336, 0.0], [-4.336, 4.336, 0.0], [-0.152, 2.66, 37.637]], "species": ["Pt", "Pt", "Ge", "Ge", "Ge", "Ge", "Pt", "Pt", "Pt", "Ga", "Pt", "Ga", "Sb", "Sb", "Ga", "Ga", "Sb", "Sb", "Ga", "Ga", "Sb", "Sb", "Ga", "Ga", "Sb", "Sb", "Ga", "Ga", "Sb", "Sb", "Ga", "Ga", "Sb", "Sb", "Ga", "Ga", "Sb", "Sb", "Ga", "Ga", "Sb", "Sb", "Pt", "Pt", "Pt", "Ga", "Ge", "Ge", "Ge", "Pt", "Pt", "Ge", "Ge", "Ge", "Ge", "Pt", "Pt", "Ge", "Ge", "Ge", "Ge"], "cartesian_positions_angstrom": [[-1.03, 4.183, -15.818], [1.098, 6.315, -15.77], [-0.5, 7.97, -14.898], [-2.616, 5.874, -14.757], [-1.669, 2.558, -13.915], [0.623, 4.645, -13.894], [-0.023, 0.939, -13.15], [2.334, 3.214, -12.814], [-1.526, 4.8, -12.562], [0.163, 6.637, -11.982], [-1.814, 2.337, -11.383], [0.685, 2.214, -11.058], [2.237, 4.396, -10.161], [-2.135, 4.47, -9.896], [0.084, 4.352, -8.45], [4.305, 4.254, -8.438], [-0.009, 2.147, -6.937], [0.021, 6.479, -6.871], [-2.168, 2.168, -5.366], [2.168, 2.168, -5.366], [-2.168, 4.336, -3.833], [2.168, 4.336, -3.833], [0.0, 0.0, -2.3], [0.0, 4.336, -2.3], [0.0, 2.168, -0.766], [0.0, 6.504, -0.766], [-2.168, 2.168, 0.766], [2.168, 2.168, 0.766], [-2.168, 4.336, 2.3], [2.168, 4.336, 2.3], [0.0, 0.0, 3.833], [0.0, 4.336, 3.833], [0.0, 2.168, 5.366], [0.0, 6.504, 5.366], [-2.163, 2.151, 6.906], [2.167, 2.207, 6.885], [-2.167, 4.361, 8.371], [2.147, 4.331, 8.472], [0.042, 8.559, 9.927], [-0.072, 4.319, 9.992], [-0.099, 2.08, 11.47], [0.135, 6.473, 11.571], [2.2, 2.99, 12.596], [2.138, 5.863, 13.242], [-0.356, 3.876, 13.475], [-2.118, 5.544, 14.177], [3.51, 4.182, 14.37], [0.565, 5.305, 15.191], [-1.751, 2.963, 15.226], [-3.394, 4.619, 16.126], [-1.138, 6.851, 16.249], [-0.586, 1.944, 17.156], [1.524, 4.088, 17.157], [0.478, 7.361, 18.054], [-1.735, 5.19, 18.012], [2.087, 5.745, 18.976], [-0.111, 3.582, 19.038], [3.679, 4.149, 19.986], [1.494, 1.931, 19.996], [-1.776, 3.056, 20.845], [0.458, 5.257, 20.854]]}}, {"contact_face": "(110)", "contact_strains_percent": [2.3, -2.6], "area_angstrom2": 75.2, "formula": "Ga38Ge36Pt24Sb32", "electron_barrier_eV": 0.33, "hole_barrier_eV": 0.21, "interface_energy_J_per_m2": 0.46, "rough_electron_barriers_at_the_semiconductors_upper_and_lower_faces_from_the_field_in_its_middle_eV": [0.49, 0.17], "k_mesh": [4, 4, 1], "largest_force_eV_per_angstrom": 0.075, "relaxation_settled": true, "thickest_mixed_layer_angstrom": 1.6, "contact_atoms": 60, "contact_atoms_over_3.6_angstrom_from_the_semiconductors": 29, "structure_from_the_learned_potential": {"lattice_angstrom": [[8.672, 0.0, 0.0], [0.0, 8.672, 0.0], [4.061, 2.177, 39.75]], "species": ["Ge", "Ge", "Ge", "Ge", "Ge", "Ge", "Ge", "Ge", "Ga", "Pt", "Pt", "Pt", "Pt", "Ga", "Ga", "Pt", "Ga", "Pt", "Ga", "Sb", "Sb", "Sb", "Sb", "Ga", "Ga", "Ga", "Ga", "Sb", "Sb", "Sb", "Sb", "Ga", "Ga", "Ga", "Ga", "Sb", "Sb", "Sb", "Sb", "Ga", "Ga", "Ga", "Ga", "Sb", "Sb", "Sb", "Sb", "Ga", "Ga", "Ga", "Ga", "Sb", "Sb", "Sb", "Sb", "Ga", "Ga", "Ga", "Ga", "Sb", "Sb", "Sb", "Sb", "Ga", "Ga", "Ga", "Ga", "Sb", "Sb", "Sb", "Sb", "Ga", "Ga", "Ga", "Ga", "Sb", "Sb", "Sb", "Sb", "Ga", "Ga", "Ga", "Ge", "Ga", "Ga", "Pt", "Pt", "Pt", "Pt", "Pt", "Pt", "Ge", "Ge", "Ge", "Ge", "Ge", "Ge", "Ge", "Ge", "Ge", "Ge", "Ge", "Ge", "Pt", "Pt", "Pt", "Pt", "Pt", "Pt", "Ge", "Ge", "Ge", "Ge", "Ge", "Ge", "Ge", "Ge", "Ge", "Ge", "Ge", "Ge", "Pt", "Pt", "Pt", "Pt", "Pt", "Pt", "Ge", "Ge", "Ge"], "cartesian_positions_angstrom": [[3.52, 2.179, -14.891], [3.217, 5.065, -14.702], [3.217, 7.963, -14.7], [5.989, 2.173, -14.523], [5.779, 7.852, -14.422], [5.778, 5.176, -14.422], [0.248, 0.759, -13.326], [0.247, 3.591, -13.323], [0.108, 6.515, -13.131], [6.47, 3.642, -12.591], [6.476, 0.71, -12.585], [2.104, 5.025, -12.466], [2.106, 8.002, -12.464], [3.984, 3.44, -12.367], [3.997, 0.896, -12.338], [6.416, 6.509, -12.18], [3.984, 6.505, -11.863], [1.755, 2.168, -11.478], [7.919, 2.177, -10.973], [6.546, 4.659, -10.098], [6.54, 8.349, -10.099], [2.101, 4.284, -9.919], [2.092, 0.053, -9.912], [4.367, 4.34, -8.512], [4.362, 8.672, -8.511], [8.618, 4.39, -8.42], [8.607, 8.626, -8.419], [4.333, 6.505, -6.93], [4.369, 2.17, -6.946], [-0.0, 6.507, -6.854], [-0.029, 2.172, -6.924], [6.504, 2.168, -5.366], [6.504, 6.504, -5.366], [2.168, 2.168, -5.366], [2.168, 6.504, -5.366], [6.504, 4.336, -3.833], [6.504, 8.672, -3.833], [2.168, 4.336, -3.833], [2.168, 8.672, -3.833], [0.0, 0.0, -2.3], [0.0, 4.336, -2.3], [4.336, 0.0, -2.3], [4.336, 4.336, -2.3], [0.0, 2.168, -0.766], [0.0, 6.504, -0.766], [4.336, 2.168, -0.766], [4.336, 6.504, -0.766], [2.168, 6.504, 0.766], [2.168, 2.168, 0.766], [6.504, 6.504, 0.766], [6.504, 2.168, 0.766], [2.168, 8.672, 2.3], [2.168, 4.336, 2.3], [6.504, 8.672, 2.3], [6.504, 4.336, 2.3], [4.336, 4.336, 3.833], [4.336, 0.0, 3.833], [0.0, 4.336, 3.833], [0.0, 0.0, 3.833], [4.336, 6.504, 5.366], [4.336, 2.168, 5.366], [0.0, 6.504, 5.366], [0.0, 2.168, 5.366], [6.481, 2.162, 6.941], [6.479, 6.508, 6.939], [2.187, 2.209, 6.88], [2.186, 6.457, 6.881], [2.315, -0.002, 8.31], [2.206, 4.332, 8.466], [6.317, 4.336, 8.497], [6.528, 8.668, 8.514], [8.59, 4.312, 9.766], [0.201, 0.009, 9.811], [4.312, 0.011, 10.071], [4.226, 4.338, 10.332], [0.16, 6.454, 11.257], [0.141, 2.2, 11.287], [4.135, 6.671, 11.862], [4.101, 2.015, 11.871], [6.666, 7.121, 12.603], [6.633, 1.593, 12.614], [5.638, 4.36, 13.332], [1.093, 5.732, 13.754], [1.082, 2.96, 13.785], [1.086, 0.04, 13.901], [3.052, 7.197, 14.439], [3.078, 1.5, 14.451], [7.336, 0.02, 14.476], [3.2, 4.364, 14.611], [7.398, 5.792, 14.694], [7.354, 2.924, 14.694], [4.989, 0.001, 15.29], [5.0, 5.907, 15.522], [4.964, 2.816, 15.529], [8.149, 1.418, 16.505], [8.146, 7.305, 16.517], [8.176, 4.343, 16.582], [1.996, 1.462, 16.734], [1.986, 7.246, 16.741], [1.99, 4.353, 16.814], [5.101, 5.798, 18.0], [5.098, 0.017, 17.84], [5.102, 2.909, 18.004], [7.039, 7.257, 18.789], [7.041, 1.452, 18.785], [7.068, 4.354, 18.82], [2.71, 5.816, 18.781], [2.717, 0.02, 18.733], [2.708, 2.895, 18.782], [0.324, 5.817, 19.646], [0.33, 0.017, 19.649], [0.324, 2.886, 19.646], [3.409, 7.271, 20.776], [3.41, 1.435, 20.775], [3.445, 4.353, 20.731], [5.917, 7.262, 21.051], [5.919, 1.448, 21.05], [5.945, 4.355, 21.055], [0.386, 5.804, 22.147], [0.338, 0.017, 22.16], [0.386, 2.903, 22.147], [2.297, 7.26, 23.042], [2.297, 1.447, 23.041], [2.384, 4.354, 22.975], [6.657, 5.812, 23.015], [6.604, 0.02, 23.055], [6.658, 2.9, 23.016], [4.276, 5.812, 23.888], [4.216, 0.017, 24.04], [4.275, 2.891, 23.886]]}, "structure_relaxed_in_r2scan": {"lattice_angstrom": [[8.672, 0.0, 0.0], [0.0, 8.672, 0.0], [4.181, 2.181, 39.728]], "species": ["Ge", "Ge", "Ge", "Ge", "Ge", "Ge", "Ge", "Ge", "Ga", "Pt", "Pt", "Pt", "Pt", "Ga", "Ga", "Pt", "Ga", "Pt", "Ga", "Sb", "Sb", "Sb", "Sb", "Ga", "Ga", "Ga", "Ga", "Sb", "Sb", "Sb", "Sb", "Ga", "Ga", "Ga", "Ga", "Sb", "Sb", "Sb", "Sb", "Ga", "Ga", "Ga", "Ga", "Sb", "Sb", "Sb", "Sb", "Ga", "Ga", "Ga", "Ga", "Sb", "Sb", "Sb", "Sb", "Ga", "Ga", "Ga", "Ga", "Sb", "Sb", "Sb", "Sb", "Ga", "Ga", "Ga", "Ga", "Sb", "Sb", "Sb", "Sb", "Ga", "Ga", "Ga", "Ga", "Sb", "Sb", "Sb", "Sb", "Ga", "Ga", "Ga", "Ge", "Ga", "Ga", "Pt", "Pt", "Pt", "Pt", "Pt", "Pt", "Ge", "Ge", "Ge", "Ge", "Ge", "Ge", "Ge", "Ge", "Ge", "Ge", "Ge", "Ge", "Pt", "Pt", "Pt", "Pt", "Pt", "Pt", "Ge", "Ge", "Ge", "Ge", "Ge", "Ge", "Ge", "Ge", "Ge", "Ge", "Ge", "Ge", "Pt", "Pt", "Pt", "Pt", "Pt", "Pt", "Ge", "Ge", "Ge"], "cartesian_positions_angstrom": [[3.537, 2.172, -14.954], [3.202, 5.06, -14.713], [3.203, 7.956, -14.712], [6.002, 2.171, -14.479], [5.745, 7.845, -14.397], [5.742, 5.17, -14.4], [0.26, 0.738, -13.339], [0.258, 3.608, -13.34], [0.135, 6.51, -13.119], [6.493, 3.652, -12.577], [6.496, 0.693, -12.574], [2.124, 5.01, -12.472], [2.125, 8.008, -12.471], [4.026, 3.453, -12.303], [4.029, 0.892, -12.297], [6.428, 6.507, -12.12], [3.993, 6.508, -11.842], [1.771, 2.171, -11.485], [7.967, 2.176, -11.07], [6.53, 4.67, -10.101], [6.525, 8.344, -10.102], [2.085, 4.27, -9.916], [2.08, 0.072, -9.916], [4.348, 4.332, -8.512], [4.345, 8.68, -8.511], [8.597, 4.378, -8.417], [8.591, 8.632, -8.416], [4.33, 6.505, -6.942], [4.378, 2.17, -6.948], [-0.001, 6.505, -6.862], [-0.032, 2.169, -6.923], [6.504, 2.168, -5.366], [6.504, 6.504, -5.366], [2.168, 2.168, -5.366], [2.168, 6.504, -5.366], [6.504, 4.336, -3.833], [6.504, 8.672, -3.833], [2.168, 4.336, -3.833], [2.168, 8.672, -3.833], [0.0, 0.0, -2.3], [0.0, 4.336, -2.3], [4.336, 0.0, -2.3], [4.336, 4.336, -2.3], [0.0, 2.168, -0.766], [0.0, 6.504, -0.766], [4.336, 2.168, -0.766], [4.336, 6.504, -0.766], [2.168, 6.504, 0.766], [2.168, 2.168, 0.766], [6.504, 6.504, 0.766], [6.504, 2.168, 0.766], [2.168, 8.672, 2.3], [2.168, 4.336, 2.3], [6.504, 8.672, 2.3], [6.504, 4.336, 2.3], [4.336, 4.336, 3.833], [4.336, 0.0, 3.833], [0.0, 4.336, 3.833], [0.0, 0.0, 3.833], [4.336, 6.504, 5.366], [4.336, 2.168, 5.366], [0.0, 6.504, 5.366], [0.0, 2.168, 5.366], [6.478, 2.161, 6.942], [6.476, 6.514, 6.939], [2.187, 2.206, 6.871], [2.186, 6.475, 6.875], [2.287, 0.009, 8.317], [2.19, 4.339, 8.434], [6.279, 4.34, 8.478], [6.508, 8.671, 8.525], [8.569, 4.324, 9.72], [0.18, 0.02, 9.849], [4.286, 0.02, 10.057], [4.173, 4.345, 10.292], [0.123, 6.438, 11.259], [0.109, 2.248, 11.288], [4.123, 6.676, 11.85], [4.098, 2.026, 11.868], [6.642, 7.095, 12.623], [6.619, 1.598, 12.631], [5.646, 4.348, 13.445], [1.077, 5.735, 13.753], [1.074, 2.952, 13.783], [1.042, 0.039, 13.936], [3.008, 7.18, 14.484], [3.029, 1.506, 14.495], [7.295, 0.01, 14.463], [3.217, 4.366, 14.622], [7.385, 5.783, 14.713], [7.354, 2.917, 14.723], [4.94, 0.017, 15.312], [4.965, 5.929, 15.557], [4.936, 2.78, 15.552], [8.115, 1.414, 16.517], [8.112, 7.291, 16.526], [8.214, 4.342, 16.57], [1.965, 1.449, 16.796], [1.965, 7.254, 16.801], [2.024, 4.355, 16.833], [5.115, 5.805, 18.024], [5.1, 0.014, 17.866], [5.116, 2.903, 18.017], [7.04, 7.262, 18.807], [7.04, 1.442, 18.805], [7.09, 4.351, 18.814], [2.712, 5.817, 18.795], [2.716, 0.019, 18.768], [2.71, 2.888, 18.794], [0.315, 5.824, 19.646], [0.322, 0.017, 19.657], [0.312, 2.879, 19.65], [3.438, 7.261, 20.766], [3.44, 1.445, 20.766], [3.491, 4.351, 20.706], [5.94, 7.262, 21.073], [5.939, 1.444, 21.074], [5.974, 4.353, 21.065], [0.449, 5.816, 22.146], [0.385, 0.018, 22.155], [0.449, 2.89, 22.148], [2.343, 7.268, 23.033], [2.342, 1.439, 23.034], [2.451, 4.353, 22.985], [6.705, 5.807, 23.027], [6.665, 0.018, 23.069], [6.705, 2.899, 23.028], [4.318, 5.824, 23.853], [4.254, 0.018, 24.024], [4.317, 2.881, 23.854]]}}, {"contact_face": "(001)", "contact_strains_percent": [6.5, -1.4], "area_angstrom2": 37.6, "formula": "Ga15Ge17Pt11Sb15", "electron_barrier_eV": 0.47, "hole_barrier_eV": 0.07, "interface_energy_J_per_m2": 0.26, "rough_electron_barriers_at_the_semiconductors_upper_and_lower_faces_from_the_field_in_its_middle_eV": [0.56, 0.38], "k_mesh": [4, 4, 1], "largest_force_eV_per_angstrom": 0.107, "relaxation_settled": true, "thickest_mixed_layer_angstrom": 1.8, "contact_atoms": 28, "contact_atoms_over_3.6_angstrom_from_the_semiconductors": 14, "structure_from_the_learned_potential": {"lattice_angstrom": [[4.336, 4.336, 0.0], [-4.336, 4.336, 0.0], [-2.082, 1.64, 36.086]], "species": ["Ge", "Ge", "Pt", "Pt", "Ge", "Ge", "Ge", "Ge", "Pt", "Ga", "Sb", "Sb", "Ga", "Ga", "Sb", "Sb", "Ga", "Ga", "Sb", "Sb", "Ga", "Ga", "Sb", "Sb", "Ga", "Ga", "Sb", "Sb", "Ga", "Ga", "Sb", "Sb", "Ga", "Ga", "Sb", "Sb", "Ga", "Pt", "Ga", "Pt", "Sb", "Ge", "Pt", "Pt", "Ge", "Ge", "Pt", "Ge", "Ge", "Ge", "Ge", "Pt", "Pt", "Ge", "Ge", "Ge", "Ge", "Pt"], "cartesian_positions_angstrom": [[0.198, 5.599, -15.078], [-0.185, 3.07, -15.067], [-2.16, 6.503, -14.964], [2.168, 6.5, -13.646], [-3.05, 4.566, -13.506], [3.063, 4.104, -13.505], [-0.1, 3.068, -12.317], [0.119, 5.59, -12.317], [-2.158, 6.499, -11.982], [-2.156, 2.171, -11.072], [2.252, 4.107, -9.998], [-2.248, 4.567, -9.995], [0.002, 4.336, -8.52], [-4.337, 4.339, -8.38], [-0.026, 2.2, -6.911], [0.028, 6.476, -6.913], [-2.168, 2.168, -5.366], [2.168, 2.168, -5.366], [-2.168, 4.336, -3.833], [2.168, 4.336, -3.833], [0.0, 0.0, -2.3], [0.0, 4.336, -2.3], [0.0, 2.168, -0.766], [0.0, 6.504, -0.766], [-2.168, 2.168, 0.766], [2.168, 2.168, 0.766], [-2.168, 4.336, 2.3], [2.168, 4.336, 2.3], [0.0, 0.0, 3.833], [0.0, 4.336, 3.833], [0.0, 2.168, 5.366], [0.0, 6.504, 5.366], [-2.165, 2.189, 6.928], [2.162, 2.123, 6.89], [2.277, 4.298, 8.394], [-2.288, 4.36, 8.519], [0.063, 4.574, 9.863], [-0.061, 8.544, 10.139], [-1.193, 1.848, 10.994], [0.698, 6.304, 11.532], [2.575, 3.021, 11.97], [-2.594, 4.38, 12.006], [-0.102, 3.701, 12.251], [0.111, 8.132, 13.906], [-0.72, 1.838, 13.884], [1.089, 5.735, 13.891], [0.126, 3.822, 15.242], [-2.26, 4.682, 15.21], [2.467, 2.884, 15.212], [0.999, 5.774, 16.774], [-0.79, 1.843, 16.736], [0.094, 8.133, 16.741], [0.092, 3.797, 18.167], [2.453, 2.902, 18.122], [-2.266, 4.701, 18.116], [0.993, 5.766, 19.66], [-0.806, 1.844, 19.656], [0.096, 8.144, 19.591]]}, "structure_relaxed_in_r2scan": {"lattice_angstrom": [[4.336, 4.336, 0.0], [-4.336, 4.336, 0.0], [-2.104, 1.626, 35.964]], "species": ["Ge", "Ge", "Pt", "Pt", "Ge", "Ge", "Ge", "Ge", "Pt", "Ga", "Sb", "Sb", "Ga", "Ga", "Sb", "Sb", "Ga", "Ga", "Sb", "Sb", "Ga", "Ga", "Sb", "Sb", "Ga", "Ga", "Sb", "Sb", "Ga", "Ga", "Sb", "Sb", "Ga", "Ga", "Sb", "Sb", "Ga", "Pt", "Ga", "Pt", "Sb", "Ge", "Pt", "Pt", "Ge", "Ge", "Pt", "Ge", "Ge", "Ge", "Ge", "Pt", "Pt", "Ge", "Ge", "Ge", "Ge", "Pt"], "cartesian_positions_angstrom": [[0.204, 5.57, -15.116], [-0.164, 3.074, -15.057], [-2.143, 6.49, -14.879], [2.157, 6.481, -13.589], [-3.05, 4.522, -13.459], [3.076, 4.131, -13.458], [-0.07, 3.055, -12.354], [0.101, 5.565, -12.382], [-2.141, 6.492, -11.952], [-2.113, 2.184, -11.064], [2.241, 4.116, -9.998], [-2.275, 4.569, -9.986], [-0.014, 4.339, -8.512], [-4.353, 4.347, -8.347], [-0.034, 2.206, -6.902], [0.03, 6.478, -6.909], [-2.168, 2.168, -5.366], [2.168, 2.168, -5.366], [-2.168, 4.336, -3.833], [2.168, 4.336, -3.833], [0.0, 0.0, -2.3], [0.0, 4.336, -2.3], [0.0, 2.168, -0.766], [0.0, 6.504, -0.766], [-2.168, 2.168, 0.766], [2.168, 2.168, 0.766], [-2.168, 4.336, 2.3], [2.168, 4.336, 2.3], [0.0, 0.0, 3.833], [0.0, 4.336, 3.833], [0.0, 2.168, 5.366], [0.0, 6.504, 5.366], [-2.168, 2.194, 6.927], [2.174, 2.136, 6.883], [2.281, 4.32, 8.406], [-2.268, 4.383, 8.527], [0.091, 4.576, 9.9], [-0.03, 8.558, 10.132], [-1.206, 1.848, 11.015], [0.692, 6.34, 11.539], [2.545, 3.004, 11.943], [-2.572, 4.386, 12.023], [-0.086, 3.709, 12.286], [0.109, 8.095, 13.888], [-0.739, 1.81, 13.88], [1.068, 5.695, 13.893], [0.097, 3.79, 15.253], [-2.25, 4.672, 15.149], [2.428, 2.856, 15.152], [0.986, 5.764, 16.73], [-0.821, 1.813, 16.709], [0.063, 8.11, 16.723], [0.08, 3.784, 18.157], [2.433, 2.886, 18.04], [-2.276, 4.674, 18.017], [0.994, 5.772, 19.615], [-0.823, 1.8, 19.604], [0.1, 8.13, 19.543]]}}], "notes_on_the_results": {"notes": ["at electron barriers under 0.20 eV the Fermi level is inside r²SCAN's own conduction band, whose electrons may hold the barrier up", "in all of its cells the two crystals have mixed, so the interface isn't abrupt: the barrier there is that of the mixed layer found, and not of the contact's own crystal and face, and the interface energy includes the heat of that reaction, as far as this thin cell and short search let it go", "the search could add or remove atoms at the chemical potentials given, as if from a reservoir, and the interface energy includes what that gained; had the two crystals been their only source, with pure elements left over, the same cells would give 0.82 J/m², or less if those elements reacted in turn", "the calculated gap is 0.2 to 0.4 eV narrower than the measured one"]}, "run_times": ["structure search with the learned potential PET-MAD, 4 runs (58 to 130 atoms): 297 to 787 s each on 16 vCPUs (AMD EPYC).", "r²SCAN relaxation in our DFT code, 3 runs (58 to 130 atoms): 39 to 120 s each on 16 vCPUs (AMD EPYC, Intel Xeon).", "r²SCAN single point in our DFT code (61 atoms): 119 s on 16 vCPUs (AMD EPYC).", "r²SCAN single point in our DFT code (130 atoms): 238 s on 60 vCPUs (AMD EPYC).", "r²SCAN single point in our DFT code (58 atoms): 48 s on 16 vCPUs (Intel Xeon)."]}